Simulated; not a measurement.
{"property": "capture of carriers at a defect's level", "host": "Hf₀.₅Zr₀.₅O₂ in hafnia's polar orthorhombic form, with Hf and Zr in alternate (001) planes", "formula": "HfZrO4", "space_group": "Pc", "defect": "Si on a site of Hf next to Si on a site of Hf", "symbol": "Si_Hf–Si_Hf", "level": "(-1/-2)", "method": "Every value is calculated by DFT, and not measured, in our plane-wave PAW DFT code. Each is under its method's name: the screened hybrid HSE06; DD-r²SCAN, which is r²SCAN with a share of 1/ε∞ = 0.205 of unscreened exact exchange; the middle-range hybrid HISS; or plain r²SCAN, whose gap is too narrow. The cell has 144 sites, on r²SCAN's lattice, with one mean-value k-point and smooth cutoffs centred on 510 eV (HSE06 and HISS) and 540 eV (DD-r²SCAN and r²SCAN). Each charge's start came from a search of many sites, shapes and spins in r²SCAN and HSE06, on an earlier build. HSE06 relaxed those starts. To find two states that a downhill path joins, one charge's structure is then given the other charge and relaxed. Each method relaxed both states at those spins, and followed each along the line through the minima, with closed shells kept unpolarised. Lower electronic states were searched for at both minima's structures, and not at the other points. The points take a looser SCF tolerance than the default, which moved a test's energy by under 0.2 meV. Where the carrier leaves its orbital on the defect, the difference of the two curves is extended as a straight line. Levels have Kumagai and Oba's correction (Phys. Rev. B 89, 195205), and count from that method's own band edges. The ions beyond the cell are added, as a second vibration that a point charge displaces, to the relaxation energies, Huang–Rhys factors, light, barriers and cross-sections. Cross-sections follow Alkauskas, Yan and Van de Walle (Phys. Rev. B 90, 075202), on each method's anharmonic curves. All take HSE06's electron–phonon coupling with the bands within 26 meV of the edge, uncorrected for the cell's charge, and a point charge's Sommerfeld factor at HSE06's harmonic mean mass. That analysis is by our own code. There is no spin–orbit coupling, dispersion term, vibrational entropy or narrowing of the gap by vibrations.", "lab_check": {"result": "This kind missed most of the marks that were set before it was compared with measurements. Only its levels passed. The figures are HSE06's, mostly for Si, Ge and GaN, and no gate oxide or silicon nitride was checked.", "levels": "Passed in HSE06 and DD-r²SCAN, and missed in the other two. 55 of 57 were found, and missed by 0.13 eV on average (10% of the gap), and by up to 0.67. DD-r²SCAN's missed by 0.13, HISS's by 0.18 and r²SCAN's by 0.28. Differences within a host missed by 0.14 eV, which is 90% of their mean size, though those over 0.2 eV had the right sign in 93% of pairs. The only three in oxides (Ga₂O₃ and ZnO) were all about 0.4 eV too shallow (34 to 71% of their depth). HSE06's gaps of GaN and AlN are 8% too narrow, and the other hybrids' 5 to 16% too wide. Oxides' gaps may be further off.", "relaxation_energies": "Missed. 20 were too large by 0.17 eV on average (53% of the measured mean), as an offset and not a factor, and the other hybrids' were larger still. In GaN about 0.07 eV of that comes from how the measured ones are defined. Changes within a host were good to 28%, and those over 0.1 eV had the right sign in 96% of pairs. Ten phonon energies were 37% too low, largely as they leave out the ions beyond the cell.", "light": "Missed. All 16 energies were too low, by 0.45 eV on average (17%; DD-r²SCAN's missed by 12% and HISS's by 11%) and by up to 1.3 in ZnO, though changes over 0.2 eV within a host all had the right sign. Ten widths in GaN were within 11% on average, but their order was unreliable.", "cross_sections": "Missed badly. 30 of 44 got a value. The 16 that release under three times their relaxation energy were off by a median factor of 10, and by up to 10⁵. The other 14 were off by a median factor of about 6,000, and by up to 10¹⁰ or more, nearly all too low, as were all 7 at attractive centres.", "barriers": "Missed. The cross-sections' own had a value for only 11, which missed by 0.02 eV on average, or as much as their size. Of the 16 classical barriers on the curves, 8 were under 0.1 eV, and the rest were 0.12 to 2.3 eV. So a high barrier or a small cross-section here doesn't show that the real capture is slow."}, "known_error": "A random sample, of 69 levels of 25 defects, was repeated in HSE06 in a cell about twice as large, at one k-point. In gaps over 2 eV the levels moved by 0.3% of the gap on average, the relaxation energies by 1.5% of their mean and the barriers by 5% of theirs. In narrower gaps those were 1.3%, 7% and 27%, the last mostly in a few cases. Cross-sections typically moved under twofold, but at worst by over 10⁵ (in Ge). By the later, fuller set of those repeats, about one in nine distances between the minima, and one in seven Huang–Rhys factors, moved by 10% or more. Searching 26 crossings in all coordinates changed their barriers by about 20% of their mean, and lowered 5 by over 0.1 eV. In a small cell, VASP's HSE06 repeated 172 sums of the two relaxation energies to 0.3% of their mean in the wider gaps, and to 0.5% in the narrower. In one more it ended in another electronic state, and was 55% higher. A barrier that rests on an extended curve is rough. Searching 61 defects again, with three times the random moves, found a lower state at 7 of their 183 stable charges (4%).", "definitions": "Q is the mass-weighted distance along the straight line from the higher charge's minimum (x = 0) to the lower's (x = 1). A charge's relaxation energy is its energy at the other's structure above its own minimum. Its phonon energy is from the cell's curvature along Q about that minimum, and its Huang–Rhys factor counts the phonons in its relaxation. A barrier on the curves is the least classical energy at which the two states meet, with the carrier at its band's edge. Tunnelling or a crossing off the line can make a real activation energy far lower, and a repulsive centre's field adds to it. Marcus's is (released − λ)²/4λ, for the mean relaxation energy λ, where the two are within twofold. A capture is inverted if it releases more than the final charge's relaxation energy. Light's energies are vertical ones, between the level and that band's edge. They're given where they lie in the gap and both charges keep the carrier on the defect, and don't show that it glows. A width is at half height, for a Gaussian. It takes one vibration along the line for all those in the cell, and so is narrower than they would give wherever soft and stiff ones both take part. A cross-section is for direct capture by many phonons alone, into one final structure, and is the coefficient over √(3kT/m), with the density-of-states mass. It leaves out capture through excited or hydrogen-like states, other vibrations, Auger capture and light, so a real one can be far larger. The carrier is taken to be in its band, though many oxides trap holes by themselves. A host's atom between the sites, with an empty site beside it, has sometimes just swung aside by about 1 Å, with its bonds whole. A small v is a vacancy.", "notes_with_values_in_HSE06_unless_they_name_another_method": ["In this host HSE06 traps a hole with no defect, about 0.35 eV from its band's edge. So a defect binds one only by as much as its level is deeper than that.", "Some of these results are doubtful; see the notes after them."], "band_gap_eV": {"HSE06": 5.62, "DD-r²SCAN": 6.33, "HISS": 6.49, "r²SCAN": 4.47}, "level_above_valence_band_eV": {"HSE06": 2.89, "DD-r²SCAN": 3.34, "HISS": 3.46, "r²SCAN": 2.25}, "distance_between_the_minima_u½Å": {"HSE06": 3.85, "DD-r²SCAN": 4.24, "HISS": 4.35, "r²SCAN": 3.22}, "longest_move_of_an_atom_Å": {"HSE06": 0.35, "DD-r²SCAN": 0.39, "HISS": 0.4, "r²SCAN": 0.29}, "part_of_each_relaxation_energy_from_ions_beyond_the_cell_eV": 0.29, "states": [{"charge": -1, "net_spin_μB": 1, "structure_in_HSE06": "One Si lies 0.87 Å from a 7-fold site of Hf, with 3 O at 1.60 to 1.63 Å and 1 Si at 2.42 Å. One Si lies between the sites, with 5 O at 1.68 to 1.89 Å, 1 Si at 2.42 Å and 2 Zr at 2.75 to 2.91 Å. A 7-fold site of Hf is empty, 4.31 Å from the Si and 2.41 Å from the Si. Those two atoms are 2.42 Å apart. Of the host's other atoms, these have drawn together: O–Hf from 3.44 to 2.64 Å.", "relaxation_energy_eV": {"HSE06": 1.71, "DD-r²SCAN": 1.85, "HISS": 1.97, "r²SCAN": 1.49}, "phonon_energy_meV": {"HSE06": 38, "DD-r²SCAN": 38, "HISS": 38, "r²SCAN": 39}, "Huang_Rhys_factor": {"HSE06": 41.0, "DD-r²SCAN": 44.0, "HISS": 47.0, "r²SCAN": 34.0}}, {"charge": -2, "net_spin_μB": 0, "structure_in_HSE06": "One Si lies 0.73 Å from a 7-fold site of Hf, with 3 O at 1.65 to 1.67 Å and 1 Si at 2.25 Å. One Si lies between the sites, with 3 O at 1.64 to 1.70 Å, 1 Si at 2.25 Å and 1 Zr at 2.81 Å. A 7-fold site of Hf is empty, 4.19 Å from the Si and 2.18 Å from the Si. Those two atoms are 2.25 Å apart. Of the host's other atoms, these have drawn together: O–Hf from 3.44 to 2.72 Å.", "relaxation_energy_eV": {"HSE06": 1.57, "DD-r²SCAN": 1.68, "HISS": 1.82, "r²SCAN": 1.44}, "phonon_energy_meV": {"HSE06": 29, "DD-r²SCAN": 28, "HISS": 29, "r²SCAN": 32}, "Huang_Rhys_factor": {"HSE06": 48.0, "DD-r²SCAN": 53.0, "HISS": 56.0, "r²SCAN": 40.0}}], "electron_capture": {"reaction": "Si_Hf–Si_Hf(-1) + e⁻ → Si_Hf–Si_Hf(-2)", "centre": "repulsive", "energy_released_eV": {"HSE06": 2.73, "DD-r²SCAN": 2.99, "HISS": 3.04, "r²SCAN": 2.22}, "Marcus's_barrier_eV": {"HSE06": 0.18, "DD-r²SCAN": 0.21, "HISS": 0.17, "r²SCAN": 0.1}, "emitted_light_eV": {"HSE06": 1.16, "DD-r²SCAN": 1.31, "HISS": 1.22, "r²SCAN": 0.78}, "its_width_at_0_K_eV": {"HSE06": 0.53, "DD-r²SCAN": 0.53, "HISS": 0.54, "r²SCAN": 0.54}, "absorbed_light_that_frees_the_carrier_eV": {"HSE06": 4.44, "DD-r²SCAN": 4.84, "HISS": 5.01, "r²SCAN": 3.7}, "direct_multiphonon_cross_section_at_300_K_cm²": {"HSE06": 1.5e-20, "DD-r²SCAN": 1.9e-21, "HISS": 1.1e-20, "r²SCAN": 9.1e-19}, "its_range_among_the_hybrids_in_decades": 0.9, "in_HSE06": {"coupling_eV_per_u½Å": 0.01, "coupling_taken_at": "Si_Hf–Si_Hf(-2)", "Sommerfeld_factor_at_300_K": 0.015, "coefficient_at_300_K_cm³_per_s": 1.3e-13, "cross_section_cm²": {"150 K": 1.5e-21, "450 K": 8.4e-20}, "its_activation_energy_near_300_K_eV": 0.1}}, "hole_capture": {"reaction": "Si_Hf–Si_Hf(-2) + h⁺ → Si_Hf–Si_Hf(-1)", "centre": "attractive", "energy_released_eV": {"HSE06": 2.89, "DD-r²SCAN": 3.34, "HISS": 3.46, "r²SCAN": 2.25}, "barrier_rests_on_an_extended_curve_in": "HSE06, DD-r²SCAN and HISS", "Marcus's_barrier_eV": {"HSE06": 0.24, "DD-r²SCAN": 0.35, "HISS": 0.32, "r²SCAN": 0.11}, "emitted_light_eV": {"HSE06": 1.18, "DD-r²SCAN": 1.49, "HISS": 1.49, "r²SCAN": 0.76}, "its_width_at_0_K_eV": {"HSE06": 0.52, "DD-r²SCAN": 0.52, "HISS": 0.54, "r²SCAN": 0.51}, "absorbed_light_that_frees_the_carrier_eV": {"HSE06": 4.46, "DD-r²SCAN": 5.02, "HISS": 5.27, "r²SCAN": 3.69}, "doubts_on_the_cross_section": "An attractive centre often captures much faster through its hydrogen-like states.", "direct_multiphonon_cross_section_at_300_K_cm²": {"HSE06": 1.6e-18, "DD-r²SCAN": 1.5e-20, "HISS": 3.5e-20, "r²SCAN": 1.1e-16}, "its_range_among_the_hybrids_in_decades": 2.0, "in_HSE06": {"coupling_eV_per_u½Å": 0.0033, "coupling_taken_at": "Si_Hf–Si_Hf(-1)", "Sommerfeld_factor_at_300_K": 18.0, "coefficient_at_300_K_cm³_per_s": 1.2e-11, "cross_section_cm²": {"150 K": 7e-19, "450 K": 4.3e-18}, "its_activation_energy_near_300_K_eV": 0.05}}, "agreement_between_methods": {"the_level_lies": {"in the gap's upper half": "HSE06, DD-r²SCAN, HISS and r²SCAN"}, "the_lower_barrier_on_the_curves_is": {"neither, within 0.05 eV or both too high": "HSE06 and r²SCAN", "the electron's": "DD-r²SCAN and HISS"}, "the_electron's_capture_is": {"inverted": "HSE06, DD-r²SCAN, HISS and r²SCAN"}, "the_hole's_capture_is": {"inverted": "HSE06, DD-r²SCAN, HISS and r²SCAN"}, "range_of_λ_among_the_hybrids_as_percent_of_its_mean": 14}, "atoms_in_HSE06": {"orbital_that_takes_the_carrier": "By Löwdin's projections at x = 0.5 and one k-point, which can make like atoms differ, it has 30% on Si1 (mostly p), 15% on Si2 (mostly p), 9% on O4 (mostly p), 7% on O8 (mostly p), 6% on O5 (mostly p) and 6% on O7 (mostly p), and 2% on the half of the atoms that is furthest from the defect.", "bonds_and_near_distances_that_change_most_Å_from_-1_to_-2": ["O8–Si2 1.892 → 2.413", "O7–Si2 1.871 → 2.341", "Zr2–O8 2.426 → 2.128", "Si1–Si2 2.425 → 2.252", "O7–Zr3 2.322 → 2.173", "O7–Hf1 2.220 → 2.139"], "columns": "atom | place at x = 0, in Å from the defect's middle | move to x = 1, in Å | moments at x = 0 and 1, in μB | Bader charges likewise", "nearest_atoms": ["Si1 | 1.19 1.83 0.10 | -0.03 -0.13 -0.04 | 0.34 0.00 | 2.51 1.95", "Si2 | 0.53 -0.49 -0.09 | -0.32 0.16 0.01 | 0.17 0.00 | 3.16 3.01", "O1 | 0.14 2.82 -0.59 | 0.02 0.00 -0.01 | 0.05 0.00 | -1.56 -1.56", "O2 | 1.45 2.07 1.69 | 0.00 0.01 -0.03 | 0.04 0.00 | -1.56 -1.55", "O3 | 2.63 2.06 -0.65 | -0.01 -0.03 -0.02 | 0.04 0.00 | -1.56 -1.56", "O4 | -0.42 -0.15 1.25 | -0.13 -0.04 0.10 | 0.08 0.00 | -1.48 -1.52", "O5 | -0.47 0.02 -1.36 | -0.20 -0.11 -0.07 | 0.06 0.00 | -1.49 -1.52", "O6 | 0.29 -2.13 -0.48 | 0.05 0.13 0.09 | 0.00 0.00 | -1.51 -1.53", "O7 | 1.97 -0.49 -1.29 | 0.15 -0.04 -0.14 | 0.06 0.00 | -1.48 -1.38", "O8 | 1.98 -0.56 1.13 | 0.20 0.07 0.18 | 0.06 0.00 | -1.48 -1.38", "O9 | -2.72 -3.09 -0.86 | 0.01 0.00 0.01 | 0.00 0.00 | -1.27 -1.28", "O10 | -3.28 -0.30 1.30 | -0.02 0.01 0.01 | 0.00 0.00 | -1.29 -1.30", "O11 | -3.47 -0.16 -1.38 | -0.04 0.01 -0.02 | 0.00 0.00 | -1.30 -1.31", "Zr1 | 0.57 -1.36 -2.70 | 0.05 0.03 0.01 | 0.01 0.00 | 2.70 2.70", "Hf1 | 3.57 -1.39 -0.05 | -0.04 0.06 0.01 | 0.01 0.00 | 2.76 2.77", "Zr2 | 3.23 0.99 2.52 | -0.02 -0.04 -0.02 | 0.01 0.00 | 2.75 2.73", "Zr3 | 3.20 1.00 -2.58 | 0.00 -0.03 0.00 | 0.01 0.00 | 2.75 2.75"]}, "curves_in_HSE06": {"columns": "x | Q in u½Å | the cell's energy in eV above its own minimum, of Si_Hf–Si_Hf(-1) | of Si_Hf–Si_Hf(-2). Brackets mark a point that the curve leaves out, as one charge's electrons are changing their state there or before it, and a dash one that wasn't obtained.", "points": ["-0.76 | -2.92 | 2.660 | 5.562", "-0.60 | -2.31 | 1.451 | 4.112", "-0.43 | -1.65 | 0.642 | 2.975", "-0.27 | -1.04 | 0.223 | 2.199", "0.00 | 0.00 | 0.000 | 1.287", "0.25 | 0.96 | 0.130 | 0.723", "0.50 | 1.92 | 0.448 | 0.332", "0.75 | 2.88 | 0.886 | 0.087", "1.00 | 3.85 | 1.420 | 0.000", "1.32 | 5.08 | 2.228 | 0.166", "1.60 | 6.16 | (2.986) | 0.625", "1.88 | 7.22 | – | 1.424", "2.15 | 8.28 | – | 2.625"]}, "host_crystal": {"primitive_cell_Å": ["0.0000 5.0511 0.0000", "-0.0077 0.0000 5.0781", "5.2654 0.0000 -0.0080"], "supercell_matrix": [[-2, 1, -1], [1, -2, -1], [-1, -2, 1]], "nearest_image_Å": 12.5, "means_over_directions_in_r²SCAN": {"optical_permittivity": 4.88, "static_permittivity": 23.6, "mean_longitudinal_optical_phonon_meV": 83}, "masses_of_one_band_and_valley_in_HSE06": {"electron": {"density_of_states": 1.8, "harmonic_mean": 1.8}, "hole": {"density_of_states": 2.5, "harmonic_mean": 1.7}}}, "notes_on_the_results": {"notes_with_values_in_HSE06_unless_they_name_another_method": ["This Si_Hf–Si_Hf(-1) lies 1.51 eV above the lowest that was found at that charge, and so is metastable. The level between the two charges' lowest states is at 4.40 eV from the valence band's edge.", "In Si_Hf–Si_Hf(-1), Si has left its site.", "Si_Hf–Si_Hf(-1) is never the lowest charge (a negative U), by at least 0.41 eV: 0 and -2 are equal at 4.81 eV from the valence band's edge.", "In Si_Hf–Si_Hf(-2), Si has left its site."]}, "run_times": ["HSE06 relaxation and search for lower electronic states in our DFT code, 4 runs (144 atoms): 28 to 95 s each on one H100.", "HSE06 in our DFT code: both charges' relaxations, the points of both curves, and the searches for lower electronic states (144 atoms): 187 s on one H100.", "HSE06 relaxation of the perfect supercell, and band edges in the primitive cell, in our DFT code (144 atoms): 24 s on one H200.", "HSE06 electron–phonon couplings with the band edges in our DFT code (144 atoms): 144 s on one H100.", "DD-r²SCAN in our DFT code: both charges' relaxations, the points of both curves, and the searches for lower electronic states (144 atoms): 251 s on one H100.", "DD-r²SCAN relaxation of the perfect supercell, and band edges in the primitive cell, in our DFT code (144 atoms): 24 s on one H200.", "HISS in our DFT code: both charges' relaxations, the points of both curves, and the searches for lower electronic states (144 atoms): 251 s on one H100.", "HISS relaxation of the perfect supercell, and band edges in the primitive cell, in our DFT code (144 atoms): 34 s on one H200.", "r²SCAN in our DFT code: both charges' relaxations, the points of both curves, and the searches for lower electronic states (144 atoms): 962 s on 32 vCPUs (Intel Xeon 6975P-C).", "r²SCAN relaxation of the perfect supercell, and band edges in the primitive cell, in our DFT code (144 atoms): 17 s on 32 vCPUs (AMD EPYC)."]}